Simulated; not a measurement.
{"film": "amorphous In–Ga–Zn oxide (In:Ga:Zn = 1:1:4)", "defect": "an oxygen vacancy", "series": "Oxygen vacancies in amorphous In–Ga–Zn oxide (In:Ga:Zn = 1:1:4), from site to site", "method": "Plane-wave PAW DFT in our DFT code, at the one k-point (¼, ¼, ¼) and at the film's own fixed lattice. r²SCAN found the structures, with the middle of a smooth cutoff at 330 eV in the searches and then at 540 eV. HSE06, DD-PBE0 and HISS are single points at those structures, at 510 eV. DD-PBE0 has 1/ε∞ = 0.272 of exact exchange, by the film's calculated ε∞, and HISS is a double range-separated hybrid. An even number of electrons was relaxed without spin, and then tested for a lower magnetic state in r²SCAN, but in the hybrids only at saddles with a narrow gap. \"HSE06, relaxed\" is no single point, but has each structure converged again in HSE06. At each charge DFT relaxed starting structures about the site, and for a full shell that stayed there a learned potential proposed more. The lowest form at the site was taken, which needn't be the lowest in the cell. Where hops were searched, it then settled, step by step, into any lower minimum that it reaches with its electrons kept, either over less than 0.2 eV or, if that minimum is no hop away, by a way no higher than its lowest hop. Values are for the settled form unless they say otherwise. A vacancy lies at that O site of the perfect film which is left over when all O are matched to those by the least movement, so it can move while trapped electrons stay on some of the same metals. An ionised one often settles at another site, and its main level then includes that move. Annealing, which wasn't done, would let an ionised one find lower sites and the glass close up further about it, and so raise its levels. A formation energy has the Fermi level at the conduction edge, counts O from ½O₂ and H from ½H₂ at rest, and has Kumagai and Oba's correction for a charge's images. A level (q/q′) is the Fermi level at which those charges tie. Levels are counted from the same method's conduction edge in the perfect cell, with its atoms at rest, so a negative one is in the gap and a positive one in the band. That edge is at Γ, from a 2×2×2 mesh. Electrons that spread over more than a quarter of the atoms are the band's, and give no value. Atoms' shares and charges, lengths and harmonic wavenumbers are r²SCAN's. A free energy adds the ideal gas and three modes for each atom that comes or goes, and no other change in the film's vibrations or edges. To see whether the glass itself had relaxed, each full shell's form was undone, with any missing O put back in the best of up to 25 holes. A form one hop away wasn't, and may include such a gain. It's the end of one of the lowest few hops, and others may end lower. In, Ga and Zn count as bonded to O within 2.65, 2.35 and 2.5 Å, and to H within 2.45, 2.2 and 2.25. A bond to O is broken or made if it passes that by 0.15 Å on both sides. Coordinates are in Å from the O, the vacant site, the H or the middle of two H.", "film's_making": "The film is modelled by 6 cubic, periodic and stoichiometric cells of 156 atoms, with no surface and no hydrogen of their own. A learned potential cooled each from a melt, at 10 K/ps from 1,900 to 700 K, at no pressure. 2 more of this film's cells were dropped for beginning to crystallise. r²SCAN relaxed the cells to zero pressure, though a cube keeps a shear stress of about 1 GPa, and aged them: it put a vacancy (neutral, and +2) or a proton at each O, or a hydride beside each metal atom, relaxed, undid that and relaxed again, and kept any form that was over 0.04 eV lower with no O–O or metal–metal bond. A wider search can still find lower ones. A sputtered or ALD film isn't made so, and its structure may differ.", "known_errors": "At 34 sites r²SCAN's search was repeated with twice the effort and another seed. Of their 60 forms, 49 kept their energy within 0.05 eV. Seven came out lower, by up to 0.4 eV (about 30% of r²SCAN's gap), and four higher, by up to 0.75. Forms in five compositions were relaxed again in cells eight times as large, in r²SCAN at the lower cutoff and with no new search. Some bare vacancies then gave their electrons to the band, and fell by 0.4 to 1.5 eV (30% of r²SCAN's gap or more), so the small cell can hold forms that a film wouldn't. They were all three neutral ones whose filled level lay within 0.3 eV of the conduction edge, three of 13 from there to 0.7, and seven of nine at +1 within 0.6, but none of 13 deeper forms. With electrons kept at the defect, 39 levels moved by 0.05 eV (root mean square; 4% of that gap), and 81 formation energies by 0.06, but 20 others, in which more than five atoms move over 0.5 Å, by 0.18 (15%). At the same structures, 16 r²SCAN levels differed in VASP by 0.04 eV, and 40 formation energies by 0.07 (root mean squares; 3 and 5% of the gap). From each method's conduction edge, 29 levels lay on average 0.57 eV higher in r²SCAN than in the RPA with G₀W₀'s edge, and 0.40 higher in HSE06 (19 and 14% of G₀W₀'s gap). DD-PBE0's and HISS's differed from the RPA's by 2 and 5% of it (root mean squares), though their gaps are 17% wider. Where the ionised vacancy barely stays at its site, how far it settles depends on the search. ", "lab_check": "We found no measured thermodynamic level or formation energy of this defect in an amorphous film, so those and their trends with composition are unchecked. In crystalline ZnO, each method makes the vacancy deep, with no stable +1 charge, as is observed. Its filled level's depth there was 32% (1.0 eV) less than its absorption peak's energy in HSE06, which misses our bar of 0.8 eV, and 9 to 11% less in DD-PBE0 and HISS. With no bar set, 53 neutral vacancies' filled levels in amorphous InGaZnO₄ were compared with the mean optical depths of states in two sorts of transistor, which were put down to vacancies only by comparison with DFT. On average HSE06's were 17 and 31% too shallow, DD-PBE0's 36 and 13% too deep, and HISS's within 15%. HSE06's gap of amorphous InGaZnO₄ is 21% under measured ones, and DD-PBE0's and HISS's are 8 to 9% over.", "cell": {"atoms": "In12 Ga12 Zn48 O84", "side_Å": 12.43, "film's_density_g/cm³": 5.7}, "site": "cell 2, site 98 (InGaZn2), an O that was chosen at random, apart from its cell's others", "that_O_in_the_perfect_film": {"its_metals_(and_how_many_O_each_has)": "Ga at 1.84 Å (5 O), Zn at 1.94 Å (4 O), In at 2.26 Å (5 O), Zn at 2.38 Å (5 O)", "Bader_charge_e": -1.29, "electron's_potential_energy_over_the_mean_at_O_eV": 0.02, "atoms_within_3.5_Å_xyz": "O 0.00 0.00 0.00; Ga 1.04 -1.07 1.08; Zn -1.14 1.05 1.16; In 0.98 0.49 -1.98; Zn -1.54 -1.08 -1.46; O 1.07 0.14 2.59; O 1.20 -2.57 -0.21; O -2.04 0.72 -1.91; O 0.07 -1.35 -2.59; O 0.35 2.41 -1.86; O -2.36 -0.44 2.02; O 2.94 0.22 -1.22; O -2.07 -2.44 -0.12; O -0.03 -2.39 2.15; Zn -1.33 2.81 -1.07; O -2.53 2.13 0.36; O 2.97 -1.12 1.23; O -0.42 2.46 2.39; Zn 3.33 0.82 0.65"}, "cell's_gap_eV": {"r²SCAN": 1.26, "HSE06": 2.4, "DD-PBE0": 3.3, "HISS": 3.3, "HSE06, relaxed": 2.43}, "calculated_static_permittivity_in_the_correction": 12.2, "charges": [{"charge": "+2", "starting_structures": "30, of which 4 went to another place or bonding", "film's_change": {"furthest_move": "Zn by 1.29 Å", "move_over_0.5_Å": "8 Zn, 12 O, 3 Ga and 1 In", "bonds_broken": "1 In–O, 1 Ga–O and 8 Zn–O", "bonds_made": "1 In–O, 1 Ga–O and 6 Zn–O"}, "atoms_within_3.5_Å_xyz": "O 0.63 0.09 1.84; Ga 1.81 -0.55 0.57; Zn -1.07 1.03 1.54; Zn -1.65 -1.21 -1.67; In 0.77 0.59 -2.48; O 0.46 2.25 -1.40; O 2.46 -0.03 -1.13; O -1.85 0.67 -1.92; O 1.61 -2.33 0.21; O 0.02 -1.34 -2.68; O -2.00 -2.35 -0.15; O -2.35 2.01 0.46; Zn -0.22 -3.18 0.49; O -2.46 -0.51 2.05; Zn -1.26 2.91 -0.93", "formation_energy_eV": {"r²SCAN": 3.39, "HSE06": 3.66, "DD-PBE0": 4.47, "HISS": 4.68, "HSE06, relaxed": 3.67}, "of_which_the_images'_correction_in_r²SCAN_eV": 0.45, "a_lower_form_one_hop_away": {"hop": "the vacancy moves", "barrier_in_r²SCAN_eV": 0.53, "formation_energy_eV": {"r²SCAN": 2.29, "HSE06": 2.55, "DD-PBE0": 3.36, "HISS": 3.54, "HSE06, relaxed": 2.59}, "notes": ["This site's list of hops leaves it out, as its search keeps only one for each place and each highest saddle.", "As an exception, this one was undone too, in r²SCAN at the lower cutoff, which showed no gain of the film's own of over 0.05 eV."]}}, {"charge": "+1", "starting_structures": "4, of which 3 gave electrons to the conduction band", "trapped_electrons": {"of_the_highest_filled_level": "Ga with 4 O has 27% (and gains 0.48 e), Zn with 3 O has 11% (and gains 0.11 e)", "closest_of_those_metals": "Ga–Zn at 3.06 Å, against 3.04 in the perfect film"}, "film's_change": {"furthest_move": "O by 0.39 Å"}, "trapped_electrons'_Kohn–Sham_level_eV": {"r²SCAN": -0.65, "HSE06": -1.25, "DD-PBE0": -2.07, "HISS": -1.81, "HSE06, relaxed": -1.25}, "formation_energy_eV": {"r²SCAN": 4.43, "HSE06": 4.49, "DD-PBE0": 4.92, "HISS": 5.26, "HSE06, relaxed": 4.51}, "of_which_the_images'_correction_in_r²SCAN_eV": 0.13}, {"charge": "0", "starting_structures": "30, of which 4 gave electrons to the conduction band", "trapped_electrons": {"of_the_highest_filled_level": "Ga with 4 O has 21% (and gains 0.75 e), Zn with 3 O has 17% (and gains 0.38 e)", "closest_of_those_metals": "Ga–Zn at 2.57 Å, against 3.04 in the perfect film"}, "film's_change": {"furthest_move": "Ga by 0.28 Å"}, "atoms_within_3.5_Å_xyz": "Ga 0.87 -0.85 1.02; Zn -0.99 0.91 1.07; In 1.01 0.48 -2.13; Zn -1.67 -1.17 -1.56; O 1.12 -2.44 -0.26; O -1.98 0.68 -1.88; O 0.41 2.32 -1.62; O 0.03 -1.32 -2.59; O 1.20 0.20 2.67; O -2.39 -0.47 2.03; O 2.92 0.21 -1.26; O -0.04 -2.36 2.15; O -2.45 2.05 0.40; O -2.11 -2.45 -0.14; Zn -1.31 2.85 -0.99; O 2.89 -1.10 1.21; Zn 3.27 0.83 0.62; O -0.40 2.45 2.37; Zn -0.48 -3.40 0.44", "trapped_electrons'_Kohn–Sham_level_eV": {"r²SCAN": -0.78, "HSE06": -1.44, "DD-PBE0": -2.27, "HISS": -2.0, "HSE06, relaxed": -1.45}, "formation_energy_eV": {"r²SCAN": 4.1, "HSE06": 3.88, "DD-PBE0": 3.93, "HISS": 4.31, "HSE06, relaxed": 3.88}, "a_lower_form_one_hop_away": {"hop": "the vacancy moves", "barrier_in_r²SCAN_eV": 1.7, "formation_energy_eV": {"r²SCAN": 3.12, "HSE06": 2.97, "DD-PBE0": 3.03, "HISS": 3.43, "HSE06, relaxed": 2.97}}}], "level_(+2/0)_from_the_conduction_edge_eV": {"r²SCAN": 0.35, "HSE06": 0.11, "DD-PBE0": -0.27, "HISS": -0.18, "HSE06, relaxed": 0.1}, "that_level_with_the_lower_forms_one_hop_away_eV": {"r²SCAN": 0.41, "HSE06": 0.21, "DD-PBE0": -0.16, "HISS": -0.05, "HSE06, relaxed": 0.19}, "stable_charge_at_the_conduction_edge,_before_any_hop": {"r²SCAN": "+2", "HSE06": "+2", "DD-PBE0": "0", "HISS": "0", "HSE06, relaxed": "+2"}, "those_methods_agree_on_it": false, "levels_with_every_charge_at_the_chosen_site_eV": {"(+2/+1)": {"r²SCAN": 1.04, "HSE06": 0.82, "DD-PBE0": 0.45, "HISS": 0.58, "HSE06, relaxed": 0.84}, "(+1/0)": {"r²SCAN": -0.33, "HSE06": -0.61, "DD-PBE0": -1.0, "HISS": -0.95, "HSE06, relaxed": -0.64}}, "correlation_energy_U_there,_the_second_electron's_level_less_the_first's_eV": {"r²SCAN": -1.37, "HSE06": -1.43, "DD-PBE0": -1.44, "HISS": -1.53, "HSE06, relaxed": -1.48}, "notes": ["At charge +2, the film doesn't go back once the defect is undone, but in r²SCAN stays 0.60 eV over where it began."], "note_on_the_runs": "A run of rough relaxations has up to four, with the time of all and the steps of the longest.", "run_times": ["rough r²SCAN relaxations of a search, in our DFT code, 35 runs (155 to 156 atoms): 28 to 573 s each on 8 vCPUs (AMD EPYC, Intel Xeon).", "relaxations with a learned potential, and not DFT, 2 runs (155 atoms): 5 s each on one shared H100.", "r²SCAN relaxation and single point, in our DFT code, 6 runs (155 to 156 atoms): 171 to 693 s each on 8 vCPUs (AMD EPYC, Intel Xeon).", "single points in HSE06, DD-PBE0, HISS, with the search for lower states, in our DFT code, 4 runs (155 to 156 atoms): 35 to 171 s each on one H200.", "HSE06 relaxation and single point, in our DFT code, 4 runs (155 to 156 atoms): 18 to 59 s each on one H200.", "rough r²SCAN relaxations of a search, in our DFT code, 15 runs (155 to 156 atoms): 103 to 625 s each on 4 vCPUs (AMD EPYC).", "the molecule O₂ in each method, in our DFT code (2 atoms): 50 s on one H200.", "r²SCAN force constants by finite differences, in our DFT code (156 atoms): 263 s on 8 vCPUs (AMD EPYC).", "r²SCAN saddle search and single point, in our DFT code (155 atoms): 182 s on 8 vCPUs (AMD EPYC).", "single points in HSE06, DD-PBE0, HISS, with the search for lower states, in our DFT code (155 atoms): 55 s on one H100.", "HSE06 relaxation and single point, in our DFT code (155 atoms): 25 s on one H100.", "single points in r²SCAN, HSE06, DD-PBE0, HISS, with the search for lower states, in our DFT code (156 atoms): 108 s on one H200.", "single points in HSE06, with the search for lower states, in our DFT code (156 atoms): 43 s on one H200."]}